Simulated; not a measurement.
{"formula": "GaMo4S8", "space_group": "F-43m", "property": "relaxed structure and ground state", "method": {"name": "HSEsol", "program": "dft", "in_general": "The crystal is relaxed with density functional theory in a plane-wave PAW code, using HSEsol, a hybrid of PBEsol with a quarter of exact exchange at short range, with spin. DFT starts from a learned potential's guess (PET-MAD or PET-OMat) where that lies near the starting structure, and from the starting structure too where the guess goes far. A few collinear magnetic orders are tried wherever a moment survives, and the relaxation keeps the starting symmetry unless such an order lowers it. All this is at 0 K, for perfectly ordered crystals, without zero-point energy, spin–orbit coupling, a Hubbard U or long-range dispersion forces. Here r²SCAN relaxes each crystal first and searches its magnetic orders. HSEsol then relaxes it again on a coarser k-mesh, and its energy is corrected to the usual mesh by the change that r²SCAN shows between the two. In HSE06, where we tested it, that leaves an error of about 2 meV per atom in an insulator, and up to 20 in a metal. Where both functionals give a crystal no moments and a gap of over 0.15 eV, and r²SCAN shows that the coarser mesh displaces its structure, that is corrected in the same way.", "caveats": ["HSEsol keeps HSE06's screening length, which HSE06's authors chose partly by its agreement with 13 solids' measured band gaps, and this crystal may have been among them."]}, "structure": {"cell": {"a": 9.648}, "sites": [["Ga", "4a", 0, 0, 0], ["Mo", "16e", 0.3982, 0.3982, 0.3982], ["S", "16e", 0.1359, 0.1359, 0.1359], ["S", "16e", 0.6339, 0.6339, 0.6339]], "relaxed_in": "HSEsol", "starting_structure": "a measured one from the Crystallography Open Database", "before_relaxation": {"space_group": "F-43m", "cell": {"a": 9.74}, "sites": [["Ga", "4a", 0, 0, 0], ["Mo", "16e", 0.3974, 0.3974, 0.3974], ["S", "16e", 0.135, 0.135, 0.135], ["S", "16e", 0.6343, 0.6343, 0.6343]]}}, "values": {"volume_Å3_per_atom": 17.27, "density_g_per_cm3": 5.25, "formation_energy_eV_per_atom": -0.948, "band_gap_eV": 0.75, "least_direct_gap_eV": 0.79, "magnetic_order": "ferromagnetic", "net_spin_moment_μB_per_formula_unit": 1.0, "largest_atomic_spin_moment_μB": 0.17}, "measured": ["Measured at an unlisted temperature: a = 9.740 Å (Journal of Solid State Chemistry, 1984; COD 1008242). The relaxed volume is 2.8% smaller. In the measured cell, the relaxed fractional coordinates put every atom within 0.02 Å of its measured place."], "notes_on_the_results": {"notes": ["Relaxed GaMo₄S₈: space group F-43m, 13 atoms in the primitive cell, 17.27 Å³ per atom, 5.25 g/cm³", "Neighbours: Ga has 4 S at 2.27 Å [GaS₄ tetrahedron]. Mo has 6 S (3 at 2.32 and 3 at 2.57 Å) and 3 Mo at 2.78 Å [MoS₆ octahedron, uneven bonds, angles 74 to 104°]. S1 has 1 Ga at 2.27 Å and 3 Mo at 2.57 Å. S2 has 3 Mo at 2.32 Å.", "Formation energy: −0.948 eV per atom, from α-Ga (space group Cmce), bcc Mo (space group Im-3m) and orthorhombic S₈ (space group Fddd).", "Magnetism: undecided, since HSEsol can't rank its best parallel and opposed orders. The results here are for the one that is ferromagnetic, with a net moment of 1.00 μB per formula unit (μ₀M = 0.052 T). The moments within atomic spheres, whose radii are about 0.4 of each atom's shortest bond and so grow with it, are Mo 0.17 μB. r²SCAN searched the magnetic orders from 20 collinear starts, and its best with opposed spins was then relaxed in HSEsol too. In HSEsol that lies 0.5 meV per Mo above parallel spins, which is too little to rank them. In r²SCAN itself, the best order with opposed spins lies 0.7 meV per Mo above parallel spins.", "This order strains the crystal by up to 0.9% and shifts atoms by up to 0.04 Å, which is averaged out in the structure above. Before that averaging, half of Mo has 6 S (2 at 2.31, 1 at 2.32 and 3 at 2.56 Å) and half has 6 S at 2.32 to 2.59 Å.", "r²SCAN had relaxed the crystal to 18.04 Å³ per atom.", "Band gap (HSEsol): 0.75 eV, indirect, from X to W. Both edges belong to the minority spin. The least direct gap within one spin is 0.79 eV, at X. On this structure r²SCAN's gap is 0.17 eV, from X to Γ, and its least direct gap within one spin is 0.24 eV."]}, "run_times": {"this_calculation": ["r²SCAN single point, 27 runs: from 5 s (13 atoms, 4×4×4 k-mesh) to 49 s (26 atoms, 72 k-points, spin-polarised, light settings) on 4 vCPUs, summing to 9.8 min.", "r²SCAN single point, 8 runs (spin-polarised): from 10 s (13 atoms, 192 k-points) to 24 s (26 atoms, 96 k-points) on 16 vCPUs (AMD EPYC), summing to 2.0 min.", "r²SCAN relaxation, 2 runs (13 atoms, spin-polarised): 14 s (6×6×6 k-mesh, 5 steps) and 54 s (200 k-points, 11 steps) on 16 vCPUs (AMD EPYC).", "r²SCAN relaxation (13 atoms, 192 k-points, spin-polarised, 2 steps): 29 s on 4 vCPUs (AMD EPYC 9R45).", "HSEsol single point, 5 runs (13 atoms): from 21 s (4×4×4 k-mesh) to 3.5 min (4×4×4 k-mesh, spin-polarised) on 16 vCPUs (AMD EPYC), summing to 7.0 min.", "HSEsol single point, 2 runs (26 atoms, 32 k-points, spin-polarised): 5.3 to 9.7 min each on 32 vCPUs (AMD EPYC).", "PBEsol+U single point, 5 runs (spin-polarised): from 7 s to 13 s (both of those: 13 atoms, 16 k-points) on 4 vCPUs, summing to 51 s.", "PBEsol+U search for the lowest filling of the orbitals, 2 runs (spin-polarised, light settings): 46 s (13 atoms, 16 k-points) and 5.4 min (26 atoms, 8 k-points) on 4 vCPUs (AMD EPYC).", "HSEsol relaxation, 2 runs (13 atoms, 4×4×4 k-mesh, 6 steps): 2.0 min and 9.5 min (spin-polarised) on 16 vCPUs (AMD EPYC).", "HSEsol relaxation (26 atoms, 32 k-points, spin-polarised, 6 steps): 23 min on 32 vCPUs (AMD EPYC).", "r²SCAN single point with band energies, 2 runs (13 atoms, 192 k-points, spin-polarised): 10 s (bands at 13 k-points) and 18 s (bands at 95 k-points) on 16 vCPUs (AMD EPYC).", "HSEsol single point with band energies, 2 runs (13 atoms, 3×3×3 k-mesh, bands at 5 k-points, spin-polarised): 76 to 81 s each on 16 vCPUs (AMD EPYC).", "Together these used 28 vCPU-hours."]}}